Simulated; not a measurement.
{"material": "A free film of polar orthorhombic (Pca2₁) Hf0.5Zr0.5O2 with (001) faces, 6 layers of cations thick, in a 1×2 cell, at its crystal's own lattice, with 2 × (OH⁻ added on the polarisation's positive face and H⁺ added on its negative one) in the cell, doped with 1 × (1 Be for Hf and 1 O vacancy) in the cell", "series": ["A free film of polar orthorhombic (Pca2₁) Hf0.5Zr0.5O2 with (001) faces, 6 layers of cations thick, in a 1×2 cell, at its crystal's own lattice, with 2 × (OH⁻ added on the polarisation's positive face and H⁺ added on its negative one) in the cell, doped with 1 × (a dopant's neutral group) in the cell. What changes is the dopant.", "A free film of a compound in the phase polar orthorhombic (Pca2₁) with (001) faces, 6 layers of cations thick, in a 1×2 cell, at its crystal's own lattice, with 2 × (OH⁻ added on the polarisation's positive face and H⁺ added on its negative one) in the cell, doped with 1 × (1 Be for the host's cation and 1 O vacancy) in the cell. What changes is the compound.", "A free film of Hf0.5Zr0.5O2, 6 layers of cations thick, with 4 in each, at its crystal's own lattice, doped with 1 × (1 Be for Hf and 1 O vacancy) in the cell. What changes is the phase and its face."], "method": "Plane-wave PAW DFT in VASP 6.6.1, with static nuclei and a 600 eV cutoff, on a neutral periodic film of Zr12Hf11BeO49H4 with 14 Å of vacuum and a dipole correction. It was cut from the crystal's r²SCAN+rVV10 structure (indexed on a cell of 5.249, 5.038 and 5.061 Å at 90.0°, 90.0° and 90.0°), with a face of 5.038 × 10.498 Å at 90.0°. Hf and Zr fill alternate planes, which cross the film. Energies are on a 2×1 k-mesh that is shifted off Γ. Levels are on a 2×1 one with Γ, which can miss a band's edge, and so are HSE06's energies, as differences from r²SCAN+rVV10's. One-shot HSE06 is HSE06's energy and levels on r²SCAN+rVV10's orbitals, without self-consistency. There is no vibrational energy, substrate or electrode. The cell has 24 cation sites, 4 in each layer, so the dopants aren't dilute. At each depth the learned potential PET-MAD, with an electrostatic term of ours, searched their sites and surroundings, from the undoped film's r²SCAN+rVV10 structure. The dopants stay in the named layers of cations, or for an anion beside them, and anything that only balances their charge may lie about a layer further. The middle is only 2 layers under a face's, so it isn't the bulk. It is both central layers, which dopants may share, so the sign of the vacuum's step there can depend on which the search took. The faces' water and hydroxyls start as in the undoped film. Their protons may move, and their O may be replaced or taken, but they weren't otherwise searched again. A vacancy is the undoped film's site that ends empty, so one at an adsorbed water's or hydroxyl's place means that this has filled the vacancy in the lattice. A dopant may also take a Zr's place, and that Zr then takes a nearby Hf's in its layer. r²SCAN+rVV10 relaxed the lowest few, with every atom free and steps from PET-MAD, and the other functionals' values are single points on the lowest that keeps the phase, or failing that the lowest. For the solution energy the undoped film takes up 1 cation of wurtzite BeO and gives off 1 cation of monoclinic HfO2. By our own mark, a doped film keeps its phase if the bonds of the half of its cations that lie furthest from the dopants are, as vectors, within 0.16 Å of the undoped film's on average.", "known_errors": ["r²SCAN+rVV10's segregation energies, against 4 estimated from annealed surfaces (Y in ZrO2 and Al2O3, Ca in MgO and Mg in Al2O3): 143% off on average (our mark is 50%), and 3 are too large in size; 4 of 4 have the right sign. This missed our marks. Their trends across dopants, and the solution energies, are unchecked.", "The crystals' ionisation energies in HSE06, one-shot or self-consistent, against 9 from photoemission on oxides and GaN: 7% off on average (our mark is 10%), and 3 are too large in size; the changes between them are 71% off (mark 50%), and 24 of 27 go the right way. This missed our marks.", "A search with twice the effort, from another seed, found a lower form, by over 0.05 eV a cell, in 3 of 35 of the dopants' depths that keep their phase. The largest gain was 1.05 eV a cell, or 70% of their mean solution energy.", "With hydrogen on the faces, the levels depend on which of several nearly tied arrangements is lowest. In 33 of our first 94 watered films with several forms, those within 0.1 eV of each other differed by over 0.5 eV in the vacuum's step, and by up to 1.9 eV, or 30% of an ionisation energy.", "In PBEsol, Quantum ESPRESSO's energies for each area differ from VASP's by 1.1% on average, in 82 of our bare films.", "On average over the 306 of our bare Hf0.5Zr0.5O2 films that had both, one-shot HSE06 differs from self-consistent HSE06 by 0.2% in the energy for each area, +0.05 eV (+0.6%) in the ionisation energy and +0.13 eV (+2.4%) in the gap.", "A dopant's own empty level may be further off. One-shot gaps are wider than self-consistent ones by 10% in TiO2, 32% in CeO2, and within 5% of them in our other compounds that had both.", "A doped film often has several nearly tied forms, and which is lowest can change the vacuum's step by 1 eV, or as much as its whole size."], "doubts": ["Some of these results are doubtful; see the notes after them."], "thickness_at_the_crystal's_density_nm": 1.52, "the_polarisation's_positive_face": "bottom", "segregation_energy_eV_per_Be": {"about": "The film's energy with the dopants there, over that with them in its middle.", "in the top layer": {"r²SCAN+rVV10": -1.498, "r²SCAN": -1.354, "PBEsol": -1.35, "LDA": -1.544, "one-shot HSE06": -1.379, "methods_agree_on_the_sign": "yes"}, "in the bottom layer": {"r²SCAN+rVV10": -0.87, "r²SCAN": -0.667, "PBEsol": -0.631, "LDA": -0.852, "one-shot HSE06": -0.475, "methods_agree_on_the_sign": "yes"}}, "about_the_edges": "Against the vacuum beside each face. The film's own edges are its last filled and first empty levels, wherever in the film they lie.", "the_undoped_film's_own_edges_eV": {"r²SCAN+rVV10": {"top": {"ionisation_energy": 5.89, "electron_affinity": 1.69}, "bottom": {"ionisation_energy": 6.86, "electron_affinity": 2.65}, "gap": 4.21}, "one-shot HSE06": {"top": {"ionisation_energy": 6.64, "electron_affinity": 1.31}, "bottom": {"ionisation_energy": 7.61, "electron_affinity": 2.27}, "gap": 5.33}}, "about_the_sites": "Coordinations are Hoppe's effective ones, with their weighted bond lengths, and charges are Bader's. A vacancy's place is the undoped film's O site that is left over when the others are paired with the doped film's anions. Those often move so that two or more sites share the vacancy, and another of them, a few Å away, could then as well have been given.", "with_the_dopants": {"in the top layer": {"search": "PET-MAD relaxed 931 starts, of which 1 left the phase, and r²SCAN+rVV10 relaxed 5. Of PET-MAD's starts, 10 came from the forms that like dopants or hosts take. The others ended +0.08, +0.08, +0.09 and +0.16 eV from this one.", "r²SCAN+rVV10_change_in_the_bonds_far_from_them_A": 0.01, "that_change_in_each_layer_from_the_top_A": [0.74, 0.31, 0.06, 0.02, 0.01, 0.01], "solution_energy_eV_per_Be": {"r²SCAN+rVV10": 0.169, "r²SCAN": 0.04, "PBEsol": 0.049, "LDA": 0.205, "one-shot HSE06": -0.128, "methods_agree_on_the_sign": "no"}, "change_from_the_undoped_film_in_the_top's_vacuum_over_the_bottom's_eV": {"r²SCAN+rVV10": 0.3, "r²SCAN": 0.3, "PBEsol": 0.27, "LDA": 0.27}, "the_film's_own_edges_eV": {"r²SCAN+rVV10": {"top": {"ionisation_energy": 6.12, "electron_affinity": 1.98}, "bottom": {"ionisation_energy": 6.78, "electron_affinity": 2.64}, "gap": 4.14}, "one-shot HSE06": {"top": {"ionisation_energy": 6.88, "electron_affinity": 1.53}, "bottom": {"ionisation_energy": 7.54, "electron_affinity": 2.19}, "gap": 5.35}}, "r²SCAN+rVV10_sites": [{"what": "Be", "depth_under_the_top_layer_A": -0.55, "coordination": 2.9, "bond_A": 1.538, "bader_charge_e": 1.72}, {"what": "O vacancy", "depth_under_the_top_layer_A": 0.68, "distances_to_those_before_A": [2.24]}]}, "in the middle": {"search": "PET-MAD relaxed 677 starts, of which 134 left the phase, and r²SCAN+rVV10 relaxed 8. Of PET-MAD's starts, 14 came from the forms that like dopants or hosts take. The others ended -0.15 (out of the phase), +0.03, +0.47, +0.52, +0.54, +0.77 and +0.77 eV from this one.", "r²SCAN+rVV10_change_in_the_bonds_far_from_them_A": 0.11, "that_change_in_each_layer_from_the_top_A": [0.5, 0.54, 0.55, 0.18, 0.05, 0.04], "solution_energy_eV_per_Be": {"r²SCAN+rVV10": 1.667, "r²SCAN": 1.394, "PBEsol": 1.399, "LDA": 1.749, "one-shot HSE06": 1.251, "methods_agree_on_the_sign": "yes"}, "change_from_the_undoped_film_in_the_top's_vacuum_over_the_bottom's_eV": {"r²SCAN+rVV10": 1.49, "r²SCAN": 1.49, "PBEsol": 1.4, "LDA": 1.42}, "the_film's_own_edges_eV": {"r²SCAN+rVV10": {"top": {"ionisation_energy": 7.22, "electron_affinity": 3.2}, "bottom": {"ionisation_energy": 6.69, "electron_affinity": 2.67}, "gap": 4.02}, "one-shot HSE06": {"top": {"ionisation_energy": 7.97, "electron_affinity": 2.75}, "bottom": {"ionisation_energy": 7.43, "electron_affinity": 2.22}, "gap": 5.22}}, "r²SCAN+rVV10_sites": [{"what": "Be", "depth_under_the_top_layer_A": 5.33, "coordination": 3.0, "bond_A": 1.577, "bader_charge_e": 1.73}, {"what": "O vacancy", "depth_under_the_top_layer_A": 3.39, "distances_to_those_before_A": [2.59]}]}, "in the bottom layer": {"search": "PET-MAD relaxed 935 starts, of which 0 left the phase, and r²SCAN+rVV10 relaxed 3. Of PET-MAD's starts, 10 came from the forms that like dopants or hosts take. The others ended +0.10 and +0.11 eV from this one.", "r²SCAN+rVV10_change_in_the_bonds_far_from_them_A": 0.01, "that_change_in_each_layer_from_the_top_A": [0.0, 0.01, 0.02, 0.05, 0.14, 0.89], "solution_energy_eV_per_Be": {"r²SCAN+rVV10": 0.797, "r²SCAN": 0.727, "PBEsol": 0.768, "LDA": 0.897, "one-shot HSE06": 0.776, "methods_agree_on_the_sign": "yes"}, "change_from_the_undoped_film_in_the_top's_vacuum_over_the_bottom's_eV": {"r²SCAN+rVV10": -0.17, "r²SCAN": -0.17, "PBEsol": -0.15, "LDA": -0.14}, "the_film's_own_edges_eV": {"r²SCAN+rVV10": {"top": {"ionisation_energy": 5.69, "electron_affinity": 1.68}, "bottom": {"ionisation_energy": 6.83, "electron_affinity": 2.82}, "gap": 4.01}, "one-shot HSE06": {"top": {"ionisation_energy": 6.45, "electron_affinity": 1.32}, "bottom": {"ionisation_energy": 7.59, "electron_affinity": 2.45}, "gap": 5.13}}, "r²SCAN+rVV10_sites": [{"what": "Be", "depth_under_the_top_layer_A": 11.91, "coordination": 3.0, "bond_A": 1.576, "bader_charge_e": 1.73}, {"what": "O vacancy", "depth_under_the_top_layer_A": 13.93, "distances_to_those_before_A": [2.51]}]}}, "r²SCAN+rVV10_structure_with_the_dopants_in_the_top_layer": {"cell_A": [[5.038, 0.0, 0.0], [-0.003, 10.498, 0.0], [0.0, 0.0, 30.8]], "fractional_positions": {"H": "0.2657 0.3953 0.7724; 0.4734 0.1237 0.7609; 0.6625 0.4587 0.2400; 0.2729 0.1824 0.2276", "O": "0.1856 0.3867 0.7444; 0.5090 0.1497 0.7316; 0.5597 0.8823 0.7302; 0.1135 0.6450 0.7258; 0.0652 0.9149 0.6721; 0.9308 0.1746 0.6708; 0.0715 0.4408 0.6704; 0.4449 0.1102 0.6510; 0.5168 0.3550 0.6503; 0.4519 0.6371 0.6502; 0.5587 0.8761 0.6460; 0.0635 0.3175 0.5893; 0.9185 0.5677 0.5889; 0.0590 0.8146 0.5877; 0.9125 0.0620 0.5877; 0.5294 0.3842 0.5694; 0.4437 0.1302 0.5690; 0.4399 0.6293 0.5664; 0.5179 0.8815 0.5657; 0.9030 0.1869 0.5076; 0.0584 0.4379 0.5065; 0.8987 0.6860 0.5065; 0.0550 0.9361 0.5049; 0.5244 0.3694 0.4873; 0.4381 0.1170 0.4867; 0.4417 0.6181 0.4850; 0.5252 0.8701 0.4844; 0.0632 0.3131 0.4282; 0.0751 0.8098 0.4256; 0.9034 0.0619 0.4252; 0.9013 0.5614 0.4246; 0.5187 0.3835 0.4056; 0.4358 0.1282 0.4051; 0.4399 0.6307 0.4018; 0.5344 0.8818 0.4011; 0.8725 0.2006 0.3506; 0.0646 0.9379 0.3479; 0.9060 0.6891 0.3464; 0.0537 0.4435 0.3462; 0.4094 0.1262 0.3245; 0.5097 0.3703 0.3241; 0.5257 0.8773 0.3165; 0.4453 0.6204 0.3156; 0.8469 0.0576 0.2809; 0.0343 0.3076 0.2691; 0.0991 0.8224 0.2648; 0.9071 0.5729 0.2617; 0.5101 0.4005 0.2415; 0.3971 0.1215 0.2397", "Be": "0.1020 0.5066 0.7148", "Zr": "0.3166 0.7738 0.6953; 0.2618 0.2649 0.6888; 0.7212 0.2353 0.6094; 0.7011 0.7317 0.6041; 0.2500 0.2677 0.5283; 0.2456 0.7665 0.5249; 0.7128 0.2315 0.4455; 0.7218 0.7346 0.4440; 0.2348 0.2665 0.3663; 0.2727 0.7701 0.3614; 0.7819 0.7365 0.2875; 0.6802 0.2345 0.2816", "Hf": "0.7130 0.0073 0.6883; 0.2646 0.4866 0.6134; 0.2525 0.9809 0.6084; 0.7135 0.5142 0.5273; 0.7145 0.0177 0.5266; 0.2456 0.4847 0.4463; 0.2512 0.9827 0.4443; 0.6958 0.5133 0.3637; 0.7110 0.0243 0.3610; 0.2103 0.9963 0.2852; 0.2129 0.4699 0.2841"}}, "notes_on_the_results": {"doubts": ["With the host's own atoms put back, the film with the dopants in the top layer relaxes in PET-MAD to 0.41 eV over the undoped film, so its values probably include a lasting rearrangement of the host or its protons.", "The film with the dopants in the middle is only metastable. Another, in which the bonds far from them change by 0.28 Å, lies 0.15 eV a cell lower in r²SCAN+rVV10. No barrier towards the lower film was calculated, so this one may only rest on a shoulder on the way there.", "PET-MAD hasn't shown that the film with the dopants in the middle returns to its phase with the host's own atoms put back, so its values may include a lasting rearrangement of the host.", "With the host's own atoms put back, the film with the dopants in the bottom layer relaxes in PET-MAD to 1.94 eV over the undoped film, so its values probably include a lasting rearrangement of the host or its protons.", "With the dopants in the middle, the bonds of a face's layer change by 0.50 Å, though the film passes our mark, so the values that count from it include that rearrangement.", "The undoped film may have such a lower form too, whether or not its own record has found one, so this doesn't show that the dopants cause it."]}, "run_times": ["a crystal's r²SCAN+rVV10 relaxation in VASP, with steps from PET-MAD, 2 runs (12 atoms): 219 to 473 s each on 16 vCPUs (AMD EPYC).", "a search of the faces with the learned potential PET-MAD, 4 runs (36 to 78 atoms): 232 to 714 s each on 16 vCPUs (AMD EPYC).", "a film's r²SCAN+rVV10 relaxation in VASP, with steps from PET-MAD, 21 runs (77 to 78 atoms): 553 to 2,565 s each on 16 vCPUs (AMD EPYC, Intel Xeon).", "a search of the dopants' sites with the learned potential PET-MAD, 16 runs (77 atoms): 251 to 1,981 s each on 32 vCPUs (AMD EPYC, Intel Xeon).", "a search of the dopants' sites with the learned potential PET-MAD, 8 runs (77 atoms): 41 to 176 s each on 8 vCPUs (AMD EPYC, Intel Xeon).", "a film's single points in VASP, in r²SCAN+rVV10, r²SCAN, PBEsol and the LDA, with Bader's charges by critic2, 4 runs (77 to 78 atoms): 1,425 to 2,692 s each on 16 vCPUs (AMD EPYC, Intel Xeon).", "a film's r²SCAN+rVV10 single point in VASP, as a triplet, 4 runs (77 to 78 atoms): 2,160 to 4,139 s each on 16 vCPUs (AMD EPYC, Intel Xeon).", "a film's one-shot HSE06 single point in VASP, after one in r²SCAN+rVV10, 4 runs (77 to 78 atoms): 555 to 729 s each on 32 vCPUs (AMD EPYC, Intel Xeon).", "a crystal's single points in VASP, in r²SCAN+rVV10, r²SCAN, PBEsol and the LDA, with Bader's charges by critic2, 2 runs (4 to 24 atoms): 53 to 470 s each on 8 vCPUs (AMD EPYC).", "a crystal's one-shot HSE06 single point in VASP, after one in r²SCAN+rVV10 (24 atoms): 182 s on 16 vCPUs (AMD EPYC).", "a crystal's r²SCAN+rVV10 relaxation in VASP, with steps from PET-MAD (4 atoms): 88 s on 8 vCPUs (AMD EPYC).", "a crystal's one-shot HSE06 single point in VASP, after one in r²SCAN+rVV10, 2 runs (4 to 12 atoms): 38 to 135 s each on 8 vCPUs (AMD EPYC).", "a crystal's single points in VASP, in r²SCAN+rVV10, r²SCAN, PBEsol and the LDA, with Bader's charges by critic2 (12 atoms): 176 s on 16 vCPUs (AMD EPYC)."]}